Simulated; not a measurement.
{"series": "Wet etching of Si(OH)₃–CH₂OH, with 3 further water molecules", "what_changes": "the etchant", "about": "These values are gathered from the members' own records, and the series may have further members that aren't given here. A pair of members is compared in the methods that have both. The methods disagree on it if two put it in opposite orders, each by more than any stated margin, and it's otherwise too close to tell if one is within that margin. Signs are counted likewise. A percentage is null where the mean size is within the margin. Agreement between methods doesn't show that they're right.", "quantities": [{"quantity": "the free-energy barrier at 25 °C, in kJ/mol, as the largest rise from the separate reactants, their complex or an intermediate", "methods_and_checks": ["Each cluster is a free molecule, whose name gives the bond that breaks after a dash, or as atoms 1 and 2 of its SMILES, and one step's rate isn't a film's etch rate. The functionals' values are def2-TZVPD single points by PySCF 2.15.1, in SMD water unless another continuum is named, on B3LYP-D4's structures, which a learned potential proposed, and with B3LYP-D4's vibrations. Any CCSD(T) is Psi4 1.11's DLPNO, with MP2's correction to the basis limit and ωB97M-V's solvation. The separate reactants are the cluster alone, and the etchant with its waters, each at 1 mol/L but for water, which is pure. Every method's barrier is along the path whose top is the lowest found by ωB97M-V, though it may start from a minimum beside that path, and every method's highest free energy is on that same path, which needn't be the lowest by the other methods. These calculations missed their check against measurements. ωB97M-V's barriers are 13 kJ/mol (17%) off on average for molecules in water, and order 49 of 53 clearly different pairs rightly, but its differences are about as far off as the measured ones are large. Against films' etch rates it's 27 kJ/mol (30%) off for Si, Ge and their compounds, and 44 (54%) too low for metals' oxides. It orders only 24 of 35 clear pairs of films rightly, and wrongly makes nitride faster than silica in dilute HF, and Ge slower than Si in H₂O₂.", {"for": ["OH⁻", "H₃O⁺ (hydrolysis)"], "about": "Water's own path also runs in such a bath, so a barrier above water's doesn't mean that this etchant slows the step."}, {"for": ["H₃O⁺ (hydrolysis)"], "about": "H₃O⁺ has to stay beside the bond, and one of its own few waters attacks, so its barrier is probably higher than in a bath. "}], "members": [{"member": "water", "note": "Associative.", "ωB97M-V": 169.2, "PBE0-D3(BJ)": 169.9, "r²SCAN-D4": 159.7, "LC-ωPBE-D3(BJ)": 182.6, "CCSD(T)": 176.4, "ωB97M-V in C-PCM": 166.4}, {"member": "OH⁻", "note": "Associative.", "ωB97M-V": 110.3, "PBE0-D3(BJ)": 120.1, "r²SCAN-D4": 117.0, "LC-ωPBE-D3(BJ)": 121.3, "CCSD(T)": 113.6, "ωB97M-V in C-PCM": 105.7}, {"member": "H₃O⁺ (hydrolysis)", "note": "Dissociative.", "ωB97M-V": 186.8, "PBE0-D3(BJ)": 177.0, "r²SCAN-D4": 167.1, "LC-ωPBE-D3(BJ)": 190.4, "CCSD(T)": 196.3, "ωB97M-V in C-PCM": 183.4}, {"member": "HF", "note": "Associative.", "ωB97M-V": 152.7, "PBE0-D3(BJ)": 147.4, "r²SCAN-D4": 131.5, "LC-ωPBE-D3(BJ)": 153.7, "CCSD(T)": 163.6, "ωB97M-V in C-PCM": 156.2}, {"member": "F⁻", "note": "Associative.", "ωB97M-V": 139.5, "PBE0-D3(BJ)": 140.5, "r²SCAN-D4": 129.1, "LC-ωPBE-D3(BJ)": 157.6, "CCSD(T)": 139.5, "ωB97M-V in C-PCM": 127.2}, {"member": "HF₂⁻", "note": "Associative. Its record lists a doubt.", "ωB97M-V": 143.8, "PBE0-D3(BJ)": 146.2, "r²SCAN-D4": 128.2, "LC-ωPBE-D3(BJ)": 155.9, "CCSD(T)": 148.4, "ωB97M-V in C-PCM": 145.5}], "agreement": {"margin": 4.0, "all methods": {"on_each_member's_sign": {"agree": 6, "disagree": 0}, "on_each_pair's_order": {"agree": 12, "disagree": 0, "too_close_to_tell": 3}}, "PBE0-D3(BJ) against ωB97M-V": {"on_each_member's_sign": {"agree": 6, "disagree": 0}, "on_each_pair's_order": {"agree": 14, "disagree": 0, "too_close_to_tell": 1}, "mean_difference": -0.2, "mean_absolute_difference_as_percent_of_the_mean_size": 3.2, "mean_absolute_difference_in_changes_between_members_as_percent_of_their_mean_size": 25.3}, "r²SCAN-D4 against ωB97M-V": {"on_each_member's_sign": {"agree": 6, "disagree": 0}, "on_each_pair's_order": {"agree": 12, "disagree": 0, "too_close_to_tell": 3}, "mean_difference": -11.6, "mean_absolute_difference_as_percent_of_the_mean_size": 9.2, "mean_absolute_difference_in_changes_between_members_as_percent_of_their_mean_size": 36.5}, "LC-ωPBE-D3(BJ) against ωB97M-V": {"on_each_member's_sign": {"agree": 6, "disagree": 0}, "on_each_pair's_order": {"agree": 12, "disagree": 0, "too_close_to_tell": 3}, "mean_difference": 9.87, "mean_absolute_difference_as_percent_of_the_mean_size": 6.6, "mean_absolute_difference_in_changes_between_members_as_percent_of_their_mean_size": 24.1}, "CCSD(T) against ωB97M-V": {"on_each_member's_sign": {"agree": 6, "disagree": 0}, "on_each_pair's_order": {"agree": 15, "disagree": 0}, "mean_difference": 5.92, "mean_absolute_difference_as_percent_of_the_mean_size": 3.9, "mean_absolute_difference_in_changes_between_members_as_percent_of_their_mean_size": 15.8}, "ωB97M-V in C-PCM against ωB97M-V": {"on_each_member's_sign": {"agree": 6, "disagree": 0}, "on_each_pair's_order": {"agree": 15, "disagree": 0}, "mean_difference": -2.98, "mean_absolute_difference_as_percent_of_the_mean_size": 3.1, "mean_absolute_difference_in_changes_between_members_as_percent_of_their_mean_size": 20.5}}}, {"quantity": "the path's highest free energy above the separate reactants at 25 °C, in kJ/mol", "methods_and_checks": ["Each cluster is a free molecule, whose name gives the bond that breaks after a dash, or as atoms 1 and 2 of its SMILES, and one step's rate isn't a film's etch rate. The functionals' values are def2-TZVPD single points by PySCF 2.15.1, in SMD water unless another continuum is named, on B3LYP-D4's structures, which a learned potential proposed, and with B3LYP-D4's vibrations. Any CCSD(T) is Psi4 1.11's DLPNO, with MP2's correction to the basis limit and ωB97M-V's solvation. The separate reactants are the cluster alone, and the etchant with its waters, each at 1 mol/L but for water, which is pure. Every method's barrier is along the path whose top is the lowest found by ωB97M-V, though it may start from a minimum beside that path, and every method's highest free energy is on that same path, which needn't be the lowest by the other methods. These calculations missed their check against measurements. ωB97M-V's barriers are 13 kJ/mol (17%) off on average for molecules in water, and order 49 of 53 clearly different pairs rightly, but its differences are about as far off as the measured ones are large. Against films' etch rates it's 27 kJ/mol (30%) off for Si, Ge and their compounds, and 44 (54%) too low for metals' oxides. It orders only 24 of 35 clear pairs of films rightly, and wrongly makes nitride faster than silica in dilute HF, and Ge slower than Si in H₂O₂.", {"for": ["OH⁻", "H₃O⁺ (hydrolysis)"], "about": "Water's own path also runs in such a bath, so a barrier above water's doesn't mean that this etchant slows the step."}, {"for": ["H₃O⁺ (hydrolysis)"], "about": "H₃O⁺ has to stay beside the bond, and one of its own few waters attacks, so its barrier is probably higher than in a bath. "}], "members": [{"member": "water", "ωB97M-V": 169.2, "PBE0-D3(BJ)": 169.9, "r²SCAN-D4": 159.7, "LC-ωPBE-D3(BJ)": 182.6, "CCSD(T)": 176.4, "ωB97M-V in C-PCM": 166.4}, {"member": "OH⁻", "ωB97M-V": 103.0, "PBE0-D3(BJ)": 108.8, "r²SCAN-D4": 100.6, "LC-ωPBE-D3(BJ)": 120.3, "CCSD(T)": 105.0, "ωB97M-V in C-PCM": 92.9}, {"member": "H₃O⁺ (hydrolysis)", "ωB97M-V": 186.8, "PBE0-D3(BJ)": 177.0, "r²SCAN-D4": 167.1, "LC-ωPBE-D3(BJ)": 190.4, "CCSD(T)": 196.3, "ωB97M-V in C-PCM": 183.4}, {"member": "HF", "ωB97M-V": 152.7, "PBE0-D3(BJ)": 147.4, "r²SCAN-D4": 131.5, "LC-ωPBE-D3(BJ)": 153.7, "CCSD(T)": 163.6, "ωB97M-V in C-PCM": 156.2}, {"member": "F⁻", "ωB97M-V": 139.5, "PBE0-D3(BJ)": 140.5, "r²SCAN-D4": 129.1, "LC-ωPBE-D3(BJ)": 157.6, "CCSD(T)": 139.5, "ωB97M-V in C-PCM": 127.2}, {"member": "HF₂⁻", "ωB97M-V": 143.8, "PBE0-D3(BJ)": 146.2, "r²SCAN-D4": 128.2, "LC-ωPBE-D3(BJ)": 155.9, "CCSD(T)": 148.4, "ωB97M-V in C-PCM": 145.5}], "agreement": {"margin": 4.0, "all methods": {"on_each_member's_sign": {"agree": 6, "disagree": 0}, "on_each_pair's_order": {"agree": 12, "disagree": 0, "too_close_to_tell": 3}}, "PBE0-D3(BJ) against ωB97M-V": {"on_each_member's_sign": {"agree": 6, "disagree": 0}, "on_each_pair's_order": {"agree": 14, "disagree": 0, "too_close_to_tell": 1}, "mean_difference": -0.867, "mean_absolute_difference_as_percent_of_the_mean_size": 2.8, "mean_absolute_difference_in_changes_between_members_as_percent_of_their_mean_size": 19.6}, "r²SCAN-D4 against ωB97M-V": {"on_each_member's_sign": {"agree": 6, "disagree": 0}, "on_each_pair's_order": {"agree": 12, "disagree": 0, "too_close_to_tell": 3}, "mean_difference": -13.1, "mean_absolute_difference_as_percent_of_the_mean_size": 8.8, "mean_absolute_difference_in_changes_between_members_as_percent_of_their_mean_size": 25.1}, "LC-ωPBE-D3(BJ) against ωB97M-V": {"on_each_member's_sign": {"agree": 6, "disagree": 0}, "on_each_pair's_order": {"agree": 12, "disagree": 0, "too_close_to_tell": 3}, "mean_difference": 10.9, "mean_absolute_difference_as_percent_of_the_mean_size": 7.3, "mean_absolute_difference_in_changes_between_members_as_percent_of_their_mean_size": 24.7}, "CCSD(T) against ωB97M-V": {"on_each_member's_sign": {"agree": 6, "disagree": 0}, "on_each_pair's_order": {"agree": 15, "disagree": 0}, "mean_difference": 5.7, "mean_absolute_difference_as_percent_of_the_mean_size": 3.8, "mean_absolute_difference_in_changes_between_members_as_percent_of_their_mean_size": 15.4}, "ωB97M-V in C-PCM against ωB97M-V": {"on_each_member's_sign": {"agree": 6, "disagree": 0}, "on_each_pair's_order": {"agree": 15, "disagree": 0}, "mean_difference": -3.9, "mean_absolute_difference_as_percent_of_the_mean_size": 3.8, "mean_absolute_difference_in_changes_between_members_as_percent_of_their_mean_size": 22.2}}}, {"quantity": "the free energy of the whole reaction with the neutral reagent, between separate molecules with no explicit water at 25 °C, in kJ/mol", "methods_and_checks": ["Each cluster is a free molecule, whose name gives the bond that breaks after a dash, or as atoms 1 and 2 of its SMILES, and one step's rate isn't a film's etch rate. The functionals' values are def2-TZVPD single points by PySCF 2.15.1, in SMD water unless another continuum is named, on B3LYP-D4's structures, which a learned potential proposed, and with B3LYP-D4's vibrations. Any CCSD(T) is Psi4 1.11's DLPNO, with MP2's correction to the basis limit and ωB97M-V's solvation. The separate reactants are the cluster alone, and the etchant with its waters, each at 1 mol/L but for water, which is pure.", "Against eight measured equilibria, ωB97M-V's net reactions are 28 kJ/mol (109%) too favourable for the four in which HF replaces a borate's OH, and 6 (47%) off on average for the rest.", {"for": ["HF"], "about": "Against the NBS tables (Wagman et al., J. Phys. Chem. Ref. Data 11, Suppl. 2, 1982), ωB97M-V in SMD hydrates a lone HF 14 kJ/mol (43%) too weakly, and a water 4 kJ/mol (16%) too strongly, which by itself makes the side with HF too high."}], "members": [{"member": "water", "ωB97M-V": -118.3, "PBE0-D3(BJ)": -114.0, "r²SCAN-D4": -122.8, "LC-ωPBE-D3(BJ)": -114.7, "CCSD(T)": -119.9, "ωB97M-V in C-PCM": -124.0}, {"member": "HF", "ωB97M-V": -152.4, "PBE0-D3(BJ)": -146.9, "r²SCAN-D4": -159.0, "LC-ωPBE-D3(BJ)": -147.7, "CCSD(T)": -155.0, "ωB97M-V in C-PCM": -155.8}], "agreement": {"margin": 4.0, "all methods": {"on_each_member's_sign": {"agree": 2, "disagree": 0}, "on_each_pair's_order": {"agree": 1, "disagree": 0}}, "PBE0-D3(BJ) against ωB97M-V": {"on_each_member's_sign": {"agree": 2, "disagree": 0}, "on_each_pair's_order": {"agree": 1, "disagree": 0}, "mean_difference": 4.9, "mean_absolute_difference_as_percent_of_the_mean_size": 3.6, "mean_absolute_difference_in_changes_between_members_as_percent_of_their_mean_size": 3.5}, "r²SCAN-D4 against ωB97M-V": {"on_each_member's_sign": {"agree": 2, "disagree": 0}, "on_each_pair's_order": {"agree": 1, "disagree": 0}, "mean_difference": -5.55, "mean_absolute_difference_as_percent_of_the_mean_size": 4.1, "mean_absolute_difference_in_changes_between_members_as_percent_of_their_mean_size": 6.2}, "LC-ωPBE-D3(BJ) against ωB97M-V": {"on_each_member's_sign": {"agree": 2, "disagree": 0}, "on_each_pair's_order": {"agree": 1, "disagree": 0}, "mean_difference": 4.15, "mean_absolute_difference_as_percent_of_the_mean_size": 3.1, "mean_absolute_difference_in_changes_between_members_as_percent_of_their_mean_size": 3.2}, "CCSD(T) against ωB97M-V": {"on_each_member's_sign": {"agree": 2, "disagree": 0}, "on_each_pair's_order": {"agree": 1, "disagree": 0}, "mean_difference": -2.1, "mean_absolute_difference_as_percent_of_the_mean_size": 1.6, "mean_absolute_difference_in_changes_between_members_as_percent_of_their_mean_size": 2.9}, "ωB97M-V in C-PCM against ωB97M-V": {"on_each_member's_sign": {"agree": 2, "disagree": 0}, "on_each_pair's_order": {"agree": 1, "disagree": 0}, "mean_difference": -4.55, "mean_absolute_difference_as_percent_of_the_mean_size": 3.4, "mean_absolute_difference_in_changes_between_members_as_percent_of_their_mean_size": 6.7}}}]}